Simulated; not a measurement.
{"formula": "RbAu", "space_group": "Pm-3m", "property": "Mössbauer parameters", "of": {"nucleus": "197Au"}, "method": {"name": "r²SCAN", "program": "dft", "known_error": "In our tests on ten salts, and no alloy, its splittings missed the measured ones by 0.4 mm/s on average, and by as much where they were small."}, "notes": ["The parameters are for atoms at rest. They are calculated with harder PAW data than usual. Velocities are for the γ ray of 77.3 keV.", "The line was fitted to shifts from −1.47 to +2.45 mm/s, so one outside that range may be further off.", "The values leave out spin–orbit coupling.", "The remaining notes are on the crystal's structure and ground state.", "A real form can lie above another if it is made at high pressure or temperature. DFT can also misrank two forms, as r²SCAN puts rutile above anatase, and hcp Co above bcc.", "In an intermetallic compound, boride, carbide or silicide of a transition metal, the gap in r²SCAN can be too wide as well as too narrow."], "caution": "The crystal's structure or ground state is in some doubt; see the notes after the results.", "values": {"sites": {"Au": {"isomer_shift_mm_per_s": null, "quadrupole_splitting_mm_per_s": 0}}}, "structure": {"cell": {"a": 4.098}, "sites": [["Rb", "1a", 0, 0, 0], ["Au", "1b", 0.5, 0.5, 0.5]], "relaxed_in": "r²SCAN", "starting_structure": "a measured one from the Crystallography Open Database"}, "ground_state": {"method": "r²SCAN", "program": "dft", "energy_above_hull_meV_per_atom": 24, "magnetic_order": "none"}, "notes_on_the_results": {"notes": ["At Au the isomer shift comes out as +8.21 mm/s.", "By Löwdin's projections, Au's d orbitals hold 9.95 electrons. These counts move charge from anions to cations, so they compare only between sites with like neighbours, and to about 0.03 electron.", "The isomer shift is against a source in Pt, from the density at the nucleus by a straight line that is fitted to the measured shifts of 12 sites. It misses those by nearly a fifth of their range, so the shift isn't given as a value.", "The remaining notes are on the crystal's structure and ground state.", "The crystal lies 24 meV per atom above another structure of this formula, one from Alexandria in space group Cmcm."]}, "run_times": {"this_property": ["r²SCAN single point with electric field gradients (2 atoms, 9×9×9 k-mesh, 800 eV cutoff): 4 s on 4 vCPUs (AMD EPYC).", "r²SCAN single point (2 atoms, 9×9×9 k-mesh): 2 s on 4 vCPUs (AMD EPYC).", "Together these used 24 vCPU-seconds."]}}